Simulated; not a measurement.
{"formula": "La2YPt4Ga3", "space_group": "P-4m2", "property": "plasma frequency and Fermi velocity", "method": {"name": "r²SCAN", "program": "The DFT code and BoltzTraP2 26.3.1", "known_error": "In our tests on 28 metals, its plasma frequencies missed the measured ones by 13% in the median and were mostly too high, most of all in the magnets Fe and FeSn, at 1.7 and 2.6 times the measured."}, "notes": ["BoltzTraP2 interpolated the bands from 616 irreducible k-points. The sums over the Fermi surface are at 300 K, without spin–orbit coupling. The plasma frequency is Drude's, unscreened. All electrons are taken to have one mean free path λ, which isn't calculated. Correlations that make electrons heavier are left out."], "values": {"plasma_frequency_eV": 3.86, "rms_fermi_velocity_1e5_m_per_s": 4.62, "resistivity_times_mean_free_path_1e-16_ohm_m2": 15.9, "lowest_plasma_frequency_eV": 2.35, "highest_plasma_frequency_eV": 4.42, "resistivity_times_mean_free_path_along_best_axis_1e-16_ohm_m2": 11.9, "resistivity_times_mean_free_path_along_worst_axis_1e-16_ohm_m2": 48.8}, "structure": {"cell": {"a": 4.313, "c": 11.248}, "sites": [["La", "2g", 0, 0.5, 0.2709], ["Y", "1a", 0, 0, 0], ["Pt", "1c", 0.5, 0.5, 0.5], ["Pt", "1d", 0, 0, 0.5], ["Pt", "2g", 0, 0.5, 0.8421], ["Ga", "1b", 0.5, 0.5, 0], ["Ga", "2g", 0, 0.5, 0.6192]], "relaxed_in": "r²SCAN", "starting_structure": "a calculated one from the Alexandria database"}, "ground_state": {"method": "r²SCAN", "program": "dft", "energy_above_hull_meV_per_atom": 77, "magnetic_order": "none"}, "notes_on_the_results": {"notes": ["The plasma frequency is 4.42 eV in the ab plane and 2.35 along c, with a root mean square of 3.86. On their own k-mesh, these sums have 0.56 states per eV and atom at the Fermi level.", "The resistivity times λ is 11.9 × 10⁻¹⁶ Ω m² in the ab plane and 48.8 along c, with a harmonic mean of 15.9."]}, "run_times": {"this_property": ["r²SCAN single point with band energies (10 atoms, 256 k-points, bands at 50 k-points): 58 s on 4 vCPUs (Intel Xeon).", "r²SCAN single point with band energies, 6 runs (10 atoms, 256 k-points): from 11 s (bands at 105 k-points) to 34 s (bands at 320 k-points) on 16 vCPUs, summing to 2.5 min.", "BoltzTraP2, band interpolation and Boltzmann transport, 4 runs (10 atoms, 7 bands): from 4 s (252 irreducible k-points) to 5 s (616 irreducible k-points) on 4 vCPUs (AMD EPYC), summing to 19 s.", "Together these used 44 vCPU-minutes."]}}